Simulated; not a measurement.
{"formula": "C14H30O22S2Zn", "space_group": "P-1", "property": "band gap", "method": {"name": "HSE06, without phonons or spin–orbit coupling, but for the values that name the coupling", "program": "dft", "known_error": ""}, "notes": ["Coordinates of k are in the reciprocal axes of the conventional cell."], "values": {"band_gap_eV": 3.87, "gap_type": "direct", "valence_top_at": "zone-boundary point k = (0.5, −0.5, 0)", "conduction_bottom_at": "zone-boundary point k = (0.5, −0.5, 0)", "least_direct_gap_eV": 3.87, "band_gap_with_spin_orbit_eV": 3.87}, "structure": {"cell": {"a": 6.469, "b": 6.934, "c": 14.426, "alpha": 93.08, "beta": 97.36, "gamma": 102.87}, "sites": [["Zn", "1a", 0, 0, 0], ["H", "2i", 0.0948, 0.0955, 0.1921], ["H", "2i", 0.1003, 0.5225, 0.1317], ["H", "2i", 0.184, 0.7425, 0.2915], ["H", "2i", 0.2155, 0.2969, 0.9237], ["H", "2i", 0.2068, 0.8805, 0.6543], ["H", "2i", 0.2582, 0.3459, 0.0312], ["H", "2i", 0.2196, 0.7181, 0.0193], ["H", "2i", 0.2785, 0.0245, 0.1476], ["H", "2i", 0.3013, 0.8535, 0.9386], ["H", "2i", 0.3571, 0.3927, 0.5594], ["H", "2i", 0.3484, 0.6043, 0.1563], ["H", "2i", 0.42, 0.8719, 0.4404], ["H", "2i", 0.4084, 0.8274, 0.8042], ["H", "2i", 0.4193, 0.3359, 0.3391], ["H", "2i", 0.4103, 0.0544, 0.8192], ["C", "2i", 0.0565, 0.2612, 0.4756], ["C", "2i", 0.1014, 0.3337, 0.6431], ["C", "2i", 0.118, 0.7404, 0.3569], ["C", "2i", 0.1474, 0.2614, 0.3875], ["C", "2i", 0.1649, 0.8161, 0.5245], ["C", "2i", 0.1876, 0.3351, 0.5601], ["C", "2i", 0.2504, 0.8132, 0.4402], ["O", "2i", 0.0372, 0.2003, 0.3105], ["O", "2i", 0.1215, 0.007, 0.1428], ["O", "2i", 0.1451, 0.4269, 0.8225], ["O", "2i", 0.1776, 0.7992, 0.9698], ["O", "2i", 0.2533, 0.2401, 0.9822], ["O", "2i", 0.2336, 0.5456, 0.1052], ["O", "2i", 0.2953, 0.8953, 0.6029], ["O", "2i", 0.3556, 0.3318, 0.3985], ["O", "2i", 0.4063, 0.6154, 0.7348], ["O", "2i", 0.4146, 0.2773, 0.762], ["O", "2i", 0.4529, 0.9441, 0.8496], ["S", "2i", 0.2759, 0.4182, 0.7483]], "relaxed_in": "r²SCAN+rVV10", "starting_structure": "a measured one from the Crystallography Open Database"}, "ground_state": {"method": "r²SCAN+rVV10", "program": "dft", "energy_above_hull_meV_per_atom": 94, "band_gap_eV": 3.06, "magnetic_order": "none"}, "notes_on_the_results": {"notes": ["The valence bands are as high at the zone-boundary point k = (0, 0.5, −0.5), to within 0.01 eV.", "Spin–orbit coupling doesn't change the gap in r²SCAN on this structure, and so is taken not to change HSE06's.", "The remaining notes are on the crystal's structure and ground state.", "Its volume ends 7% smaller than in the measured structure from which it began. The calculation leaves out thermal and zero-point expansion."]}, "run_times": {"this_property": ["HSE06 single point with band energies (69 atoms, 12 k-points, bands at 6 k-points): 35 s on 32 vCPUs (Intel Xeon).", "r²SCAN single point, 2 runs (69 atoms): 14 s (72 k-points) and 16 s (18 k-points) on 16 vCPUs.", "r²SCAN single point with band energies, 2 runs (69 atoms, 18 k-points): 12 s (bands at 45 k-points) and 18 s (bands at 82 k-points) on 16 vCPUs (AMD EPYC).", "r²SCAN+SOC single point with band energies (69 atoms, 18 k-points, with a search for the band edges over many further k-points): 1.7 min on 16 vCPUs (Intel Xeon).", "Together these used 62 vCPU-minutes.", "Of these, the runs added for a study of the band edges with spin–orbit coupling (methods run: r²SCAN, r²SCAN+SOC) used 43 vCPU-minutes.", "A calculation may also rest on runs that weren't added for it."]}}